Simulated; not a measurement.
{"formula": "Sr2PtAs2", "space_group": "C2/m", "property": "orbital make-up of the electronic states", "method": {"name": "r²SCAN+rVV10, with Löwdin's projections of the states", "program": "our DFT code", "known_error": "In our tests on 61 crystals, our DFT code and VASP agreed within 0.05 eV on a centre and 1 point on a share nine times in ten, but another choice of orbitals often changes a share by 10 to 60% of itself, and typically moves a centre by 0.1 eV, or by 0.3 for an early metal's d and 0.7 for a metal's p."}, "notes": ["Our DFT code projects the states on free atoms' orbitals, made orthogonal by Löwdin's method, and our own script averages over energy, so counts and shares are approximate.", "A shell's centre is the mean energy of the middle 80% of its filled states, over all its element's atoms, and its marks are the means around their 10% and 90% points. Its count includes its share of the bonds, so a formally empty shell has one too.", "Energies are from the Fermi level, and states are counted down to −12 eV, or −17 for As 4s and As 4p. A shell may have gaps between its marks, so its centre is a mean and needn't be a level. Weight in a distant band can pull a mark far out, and the centre too.", "Densities of states are of both spins, and are converged to about 5%, except beside narrow peaks and in dips. Those at the Fermi level are averaged over about 0.1 eV, so beside a steep edge they take in its tail.", "The rest of the states lies in shells that aren't named, such as most elements' outer s, or in no orbital, as between the atoms. Most metals' empty p shells aren't projected on, so their neighbours' counts and shares take in part of that weight.", "The empty d shell of Sr is projected on for the shares, and not for the counts.", "The d shell of Sr is wide enough to take in part of the neighbours' states, so its weight at the Fermi level can be too high.", "These states are calculated without spin–orbit coupling, which would split Pt 5d."], "values": {"filled_shells": {"Pt 5d": {"electrons_per_atom": 9.1, "centre_eV": -3.28, "lower_mark_eV": -4.9, "upper_mark_eV": -1.3}, "As 4s": {"electrons_per_atom": 1.7, "centre_eV": -10.71, "lower_mark_eV": -12.7, "upper_mark_eV": -6.8}, "As 4p": {"electrons_per_atom": 4.3, "centre_eV": -2.54, "lower_mark_eV": -5.3, "upper_mark_eV": -0.5}}, "states_at_the_fermi_level_per_eV_per_atom": 0.34, "mean_states_per_eV_per_atom_in_ranges_from_the_fermi_level": {"−1.5 to 0 eV": 0.65, "−0.3 to 0 eV": 0.44, "0 to 0.3 eV": 0.27, "0 to 1.5 eV": 0.24}, "shares_at_the_fermi_level_percent": {"As 4p": 47, "Pt 5d": 24, "Sr 4d": 23, "As 4s": 1, "the rest": 5}, "states_at_the_fermi_level_per_eV_per_atom_of_its_element": {"Sr 4d": 0.19, "Pt 5d": 0.41, "As 4s": 0.011, "As 4p": 0.39}}, "structure": {"cell": {"a": 11.553, "b": 4.211, "c": 11.179, "beta": 110.49}, "sites": [["Sr", "4i", 0.0831, 0, 0.3991], ["Sr", "4i", 0.3046, 0, 0.8574], ["Pt", "4i", 0.4265, 0, 0.1827], ["As", "4i", 0.0465, 0, 0.914], ["As", "4i", 0.3405, 0, 0.3571]], "relaxed_in": "r²SCAN+rVV10", "starting_structure": "a calculated one from the Alexandria database"}, "ground_state": {"method": "r²SCAN+rVV10", "program": "our DFT code", "energy_above_hull_meV_per_atom": 44, "magnetic_order": "none"}, "notes_on_the_results": {"notes": ["Within 1.5 eV of the Fermi level the density of states, per eV and atom and averaged over about 0.1 eV, is highest (1.06) at the lower end of that range. Within 1.5 eV of the Fermi level it is lowest (0.071) at +0.90 eV."]}, "run_times": {"this_property": ["Our DFT code, r²SCAN+rVV10 single point with density of states, 2 runs (10 atoms, 9×9×9 k-mesh, 17×17×17 k-mesh for the density of states): 1.9 to 2.2 min each on 16 vCPUs (AMD EPYC).", "Of these, the runs added for the analysis of the shells (methods run: r²SCAN+rVV10) used 36 vCPU-minutes.", "Of these, the runs added for the analysis of the Fermi level (methods run: r²SCAN+rVV10) used 31 vCPU-minutes.", "A calculation may also rest on runs that weren't added for it."]}}